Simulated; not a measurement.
{"formula": "La5Ag2Bi", "space_group": "I4/mcm", "property": "Bader charges", "method": {"name": "r²SCAN, with Bader's analysis of the density", "program": "our DFT code", "known_error": "In our tests on over 100 crystals, our DFT code's and VASP's mean charges of an element differed by 0.01 e in the median, and by about 0.3 e at most, in perchlorates, where our DFT code's match a calculation with all the electrons."}, "notes": ["Sites are numbered by element in the order of the structure's list, and are given only where an element's atoms differ by 0.05 e or more.", "A Bader charge is not an oxidation state: in a salt it's usually smaller, and in an alloy it also counts how the atoms share the space.", "Our own script averages the atoms' charges, and gives any maximum of the density on a bond between two like atoms of a non-metal or metalloid to those atoms.", "Electrons between the atoms, as in an electride, count as an atom's unless the density has a maximum there.", "The values leave out spin–orbit coupling."], "caution": "The crystal's structure or ground state is in some doubt; see the notes after the results.", "structure": {"cell": {"a": 8.647, "c": 13.66}, "sites": [["La", "4c", 0, 0, 0], ["La", "16l", 0.1533, 0.6533, 0.1461], ["Ag", "8h", 0.3647, 0.8647, 0], ["Bi", "4a", 0, 0, 0.25]], "relaxed_in": "r²SCAN", "starting_structure": "a calculated one from the Alexandria database"}, "values": {"mean_charges_e": {"La": 0.99, "Ag": -1.58, "Bi": -1.79}, "charges_of_unlike_sites_e": {"La1": 1.11, "La2": 0.96}, "mean_basin_volumes_Å3": {"La": 29.0, "Ag": 32.9, "Bi": 44.9}}, "ground_state": {"method": "r²SCAN", "program": "our DFT code", "energy_above_hull_meV_per_atom": 38, "magnetic_order": "ferromagnetic"}, "notes_on_the_results": {"notes": ["The remaining notes are on the crystal's structure and ground state.", "DFT often gives a metal weak moments that the real one lacks, so this one's may not be real."]}, "run_times": {"this_property": ["Our DFT code, r²SCAN single point with Bader charges (16 atoms, 200 k-points, spin-polarised): 73 s on 16 vCPUs (AMD EPYC)."]}}